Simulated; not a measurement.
{"formula": "C6H4CuN5", "space_group": "P-1", "property": "phonon spectrum", "method": {"name": "harmonic phonons by finite displacements in r²SCAN+rVV10", "program": "The DFT code for the forces and phonopy 4.13 for the interpolation, with our own scripts for the force constants and sums", "known_error": "In our tests of r²SCAN on insulators without moments, the highest optical frequency at Γ, without any longitudinal shift, was typically 1.3% from the measured one (91 crystals) and the entropy at 298 K 1.2% (62), with nine in ten within about 6 and 4%, but one soft polar mode was 30% too low."}, "notes": ["The force constants are from frozen waves at 8 distinct wavevectors, on a superlattice that is at least 11 Å across.", "The LO–TO splitting is from Born charges and ε∞ found by perturbation theory with r²SCAN.", "The sums over the modes are given whether or not the crystal survives to each temperature, and leave out anharmonicity and thermal expansion.", "An instability between the calculated wavevectors could be missed, as could a weak one to a uniform strain.", "The Debye temperature is that of a Debye spectrum with the same mean frequency, and can lie far from the usual one, which rests on the sound waves.", "The dispersion's lines are in the reciprocal axes of the conventional cell, and run from Γ up to the wave that doubles the primitive cell. A point with * is interpolated, which is least sure for the lowest branches, and can make a real mode imaginary. At ζ = 0 the longitudinal modes have their shift for that direction. Only the lowest and the highest modes are listed, and … stands for the rest.", "Wavevectors q are in the reciprocal axes of the conventional cell.", "The remaining notes are on the crystal's structure and ground state.", "The gap in r²SCAN+rVV10 is typically 20 to 30% too narrow, by our tests."], "caution": "Some of these results are doubtful; see the notes after them.", "structure": {"cell": {"a": 5.751, "b": 7.613, "c": 7.973, "alpha": 69.9, "beta": 76.37, "gamma": 84.86}, "sites": [["Cu", "2i", 0.2261, 0.3663, 0.1181], ["C", "2i", 0.0476, 0.0711, 0.6925], ["C", "2i", 0.1393, 0.6389, 0.5525], ["C", "2i", 0.1613, 0.9103, 0.806], ["C", "2i", 0.1756, 0.1623, 0.515], ["C", "2i", 0.1838, 0.8676, 0.2534], ["C", "2i", 0.2767, 0.7186, 0.3782], ["N", "2i", 0.0575, 0.7464, 0.9158], ["N", "2i", 0.0844, 0.302, 0.3933], ["N", "2i", 0.2382, 0.6358, 0.9742], ["N", "2i", 0.3962, 0.9031, 0.796], ["N", "2i", 0.4408, 0.7314, 0.9016], ["H", "2i", 0.2063, 0.5242, 0.6554], ["H", "2i", 0.2895, 0.9358, 0.1178], ["H", "2i", 0.3541, 0.1151, 0.4669], ["H", "2i", 0.4556, 0.6665, 0.3396]], "relaxed_in": "r²SCAN+rVV10", "starting_structure": "a measured one from the Crystallography Open Database"}, "values": {"has_imaginary_modes": null, "highest_frequency_cm-1": 3211, "optical_frequencies_at_gamma_cm-1": [69, 87, 95, 108, 121, 123, 124, 149, 154, 166, 172, 177, 194, 194, 204, 210, 215, 222, 230, 265, 284, 335, 343, 392, 406, 422, 432, 465, 469, 552, 555, 650, 651, 715, 716, 718, 720, 738, 741, 764, 764, 814, 823, 938, 943, 959, 961, 996, 998, 1025, 1026, 1048, 1048, 1050, 1052, 1067, 1069, 1093, 1098, 1125, 1127, 1139, 1146, 1182, 1197, 1206, 1218, 1230, 1234, 1319, 1320, 1338, 1341, 1380, 1382, 1450, 1455, 1470, 1473, 1524, 1526, 1605, 1608, 1622, 1623, 3140, 3141, 3177, 3177, 3184, 3184, 3211, 3211], "frequencies_at_zone_boundary_cm-1": {"q = (0, 0, 1/2)": [24, 46, 60, 67, 94, 98, 108, 126, 130, 140, 150, 162, 164, 167, 179, 188, 192, 198, 209, 216, 217, 220, 270, 277, 337, 343, 387, 403, 423, 434, 463, 470, 549, 560, 650, 651, 713, 716, 720, 721, 737, 742, 763, 764, 815, 822, 938, 942, 960, 961, 995, 999, 1025, 1026, 1048, 1048, 1049, 1056, 1067, 1068, 1093, 1098, 1125, 1129, 1141, 1147, 1178, 1197, 1207, 1215, 1231, 1233, 1319, 1319, 1339, 1340, 1378, 1382, 1451, 1454, 1470, 1474, 1524, 1526, 1604, 1608, 1622, 1623, 3140, 3141, 3177, 3177, 3184, 3184, 3210, 3211], "q = (0, 1/2, 1/2)": [25, 31, 57, 68, 78, 88, 116, 116, 123, 135, 140, 154, 166, 173, 175, 186, 195, 205, 209, 210, 230, 234, 264, 284, 334, 344, 391, 407, 422, 431, 464, 470, 553, 555, 650, 651, 714, 715, 720, 723, 740, 741, 764, 764, 813, 826, 937, 946, 958, 961, 997, 998, 1025, 1027, 1047, 1047, 1050, 1053, 1066, 1070, 1092, 1099, 1124, 1128, 1137, 1146, 1181, 1198, 1211, 1214, 1231, 1232, 1318, 1321, 1338, 1340, 1378, 1384, 1451, 1454, 1471, 1472, 1523, 1526, 1606, 1607, 1623, 1623, 3140, 3141, 3177, 3177, 3184, 3184, 3211, 3211], "q = (0, 1/2, 0)": [31, 46, 54, 69, 81, 88, 108, 123, 131, 148, 149, 160, 169, 170, 179, 193, 193, 203, 207, 209, 216, 221, 269, 278, 337, 342, 385, 405, 422, 436, 465, 468, 551, 559, 649, 652, 714, 716, 719, 720, 738, 741, 762, 765, 814, 823, 936, 947, 957, 962, 995, 999, 1024, 1028, 1046, 1049, 1049, 1056, 1066, 1068, 1092, 1099, 1127, 1128, 1138, 1150, 1179, 1197, 1212, 1213, 1231, 1233, 1318, 1321, 1339, 1339, 1377, 1384, 1452, 1454, 1472, 1472, 1523, 1526, 1605, 1607, 1623, 1624, 3140, 3141, 3177, 3177, 3184, 3184, 3210, 3211], "q = (1/2, 1/2, 1/2)": [42, 58, 64, 74, 79, 96, 102, 119, 137, 141, 147, 159, 177, 178, 183, 185, 198, 202, 208, 218, 231, 238, 274, 282, 334, 337, 396, 403, 422, 430, 458, 473, 552, 557, 649, 652, 715, 718, 721, 723, 738, 743, 762, 764, 815, 820, 935, 944, 957, 960, 996, 999, 1026, 1027, 1045, 1048, 1048, 1050, 1064, 1065, 1096, 1100, 1124, 1127, 1139, 1139, 1186, 1190, 1212, 1213, 1234, 1234, 1320, 1324, 1337, 1338, 1378, 1384, 1451, 1454, 1471, 1472, 1524, 1527, 1606, 1608, 1622, 1622, 3140, 3140, 3177, 3178, 3183, 3184, 3211, 3211], "q = (1/2, 0, 1/2)": [44, 50, 76, 84, 97, 103, 109, 140, 142, 145, 156, 165, 165, 172, 178, 185, 195, 201, 203, 212, 228, 228, 275, 279, 336, 337, 390, 405, 423, 429, 463, 469, 554, 556, 650, 650, 714, 717, 718, 724, 739, 741, 762, 763, 813, 822, 938, 941, 959, 960, 996, 999, 1025, 1028, 1046, 1048, 1049, 1050, 1063, 1066, 1096, 1099, 1127, 1128, 1139, 1140, 1186, 1188, 1206, 1218, 1231, 1237, 1321, 1322, 1337, 1338, 1378, 1382, 1451, 1453, 1470, 1474, 1524, 1526, 1605, 1608, 1622, 1623, 3140, 3140, 3177, 3178, 3183, 3184, 3211, 3211], "q = (1/2, 0, 0)": [50, 56, 71, 75, 82, 103, 112, 115, 139, 146, 146, 160, 163, 175, 184, 184, 196, 203, 210, 219, 228, 237, 275, 281, 332, 339, 394, 404, 424, 429, 457, 475, 552, 556, 650, 651, 716, 716, 718, 724, 740, 741, 763, 765, 813, 821, 937, 941, 959, 960, 997, 999, 1026, 1028, 1045, 1048, 1049, 1050, 1064, 1065, 1096, 1100, 1123, 1129, 1137, 1141, 1187, 1189, 1208, 1219, 1232, 1235, 1321, 1322, 1337, 1338, 1380, 1382, 1452, 1453, 1470, 1473, 1524, 1526, 1605, 1609, 1622, 1622, 3140, 3140, 3177, 3178, 3183, 3184, 3211, 3211], "q = (1/2, 1/2, 0)": [53, 55, 56, 99, 104, 111, 115, 126, 145, 151, 152, 156, 158, 166, 178, 186, 198, 204, 206, 215, 226, 228, 272, 279, 335, 338, 391, 404, 423, 429, 462, 469, 553, 559, 648, 653, 716, 717, 720, 720, 738, 742, 762, 763, 814, 820, 935, 945, 957, 961, 996, 999, 1026, 1027, 1046, 1048, 1048, 1049, 1064, 1065, 1096, 1099, 1127, 1128, 1139, 1142, 1185, 1187, 1211, 1214, 1232, 1236, 1320, 1323, 1337, 1338, 1377, 1384, 1451, 1453, 1471, 1473, 1523, 1526, 1606, 1607, 1622, 1622, 3140, 3140, 3177, 3178, 3183, 3184, 3211, 3211]}, "dispersion_cm-1": {"(ζ, 0, 0)": {"ζ = 0": [0, 0, 0, 69, 87, 95, 107, 121, 123, 124, 149, 154, 166, 172, 177, 194, 194, "…", 3177, 3184, 3184, 3210, 3211], "ζ = 1/4*": [27, 41, 64, 75, 88, 105, 110, 119, 127, 134, 145, 159, 163, 170, 180, "…", 3178, 3183, 3184, 3210, 3211], "ζ = 1/2": [50, 56, 71, 75, 82, 103, 112, 115, 139, 145, 146, 160, 163, 175, 184, "…", 3178, 3183, 3184, 3210, 3211]}, "(0, ζ, 0)": {"ζ = 0": [0, 0, 0, 69, 87, 96, 107, 121, 123, 124, 149, 154, 166, 173, 177, 194, 194, "…", 3177, 3184, 3184, 3210, 3211], "ζ = 1/4*": [19, 33, 45, 73, 79, 92, 107, 122, 125, 139, 150, 152, 167, 175, 177, "…", 3177, 3184, 3184, 3210, 3211], "ζ = 1/2": [31, 46, 54, 69, 81, 88, 108, 123, 131, 148, 149, 160, 169, 170, 179, "…", 3177, 3177, 3184, 3184, 3210, 3211]}, "(0, 0, ζ)": {"ζ = 0": [0, 0, 0, 69, 87, 96, 107, 122, 123, 124, 149, 154, 166, 173, 177, 194, 195, "…", 3177, 3177, 3184, 3184, 3210, 3211], "ζ = 1/4*": [18, 27, 54, 75, 79, 96, 110, 117, 129, 140, 144, 155, 164, 171, 180, "…", 3177, 3177, 3184, 3184, 3210, 3211], "ζ = 1/2": [24, 46, 60, 67, 94, 98, 108, 126, 130, 140, 150, 162, 164, 167, 179, "…", 3177, 3177, 3184, 3184, 3210, 3211]}}, "density_of_states": {"bin_width_cm-1": 200, "percent_of_modes": [18, 10, 7, 10, 8, 17, 10, 6, 4, 0, 0, 0, 0, 0, 0, 6, 2]}, "mean_frequency_cm-1": 979, "mean_frequency_by_element_cm-1": {"Cu": 140, "C": 878, "N": 720, "H": 1664}, "debye_temperature_of_the_mean_frequency_K": 1878, "widest_gap_cm-1": 1516, "branch_groups": [{"branches": 22, "range_cm-1": [0, 239], "kinetic_energy_percent": {"C": 37, "N": 32, "Cu": 26}}, {"branches": 2, "range_cm-1": [264, 286], "kinetic_energy_percent": {"N": 77, "Cu": 11, "C": 10}}, {"branches": 2, "range_cm-1": [331, 344], "kinetic_energy_percent": {"C": 50, "N": 36, "H": 13}}, {"branches": 1, "range_cm-1": [385, 396], "kinetic_energy_percent": {"N": 56, "C": 37}}, {"branches": 1, "range_cm-1": [403, 407], "kinetic_energy_percent": {"N": 57, "C": 36}}, {"branches": 2, "range_cm-1": [421, 436], "kinetic_energy_percent": {"C": 53, "N": 26, "H": 21}}, {"branches": 2, "range_cm-1": [457, 475], "kinetic_energy_percent": {"N": 51, "C": 43}}, {"branches": 2, "range_cm-1": [549, 560], "kinetic_energy_percent": {"C": 53, "N": 37}}, {"branches": 2, "range_cm-1": [648, 653], "kinetic_energy_percent": {"C": 64, "N": 31}}, {"branches": 4, "range_cm-1": [713, 726], "kinetic_energy_percent": {"N": 56, "H": 23, "C": 21}}, {"branches": 2, "range_cm-1": [737, 743], "kinetic_energy_percent": {"C": 71, "N": 22}}, {"branches": 2, "range_cm-1": [762, 765], "kinetic_energy_percent": {"C": 55, "N": 38}}, {"branches": 2, "range_cm-1": [813, 826], "kinetic_energy_percent": {"H": 52, "C": 41}}, {"branches": 2, "range_cm-1": [935, 947], "kinetic_energy_percent": {"H": 71, "C": 28}}, {"branches": 2, "range_cm-1": [957, 962], "kinetic_energy_percent": {"H": 67, "C": 33}}, {"branches": 2, "range_cm-1": [995, 1000], "kinetic_energy_percent": {"H": 72, "C": 27}}, {"branches": 2, "range_cm-1": [1024, 1028], "kinetic_energy_percent": {"N": 61, "C": 36}}, {"branches": 4, "range_cm-1": [1045, 1056], "kinetic_energy_percent": {"C": 48, "N": 45}}, {"branches": 2, "range_cm-1": [1063, 1070], "kinetic_energy_percent": {"N": 40, "H": 32, "C": 28}}, {"branches": 2, "range_cm-1": [1092, 1100], "kinetic_energy_percent": {"N": 99}}, {"branches": 2, "range_cm-1": [1123, 1130], "kinetic_energy_percent": {"H": 55, "C": 28, "N": 16}}, {"branches": 2, "range_cm-1": [1136, 1150], "kinetic_energy_percent": {"N": 48, "C": 26, "H": 26}}, {"branches": 2, "range_cm-1": [1178, 1198], "kinetic_energy_percent": {"N": 92}}, {"branches": 2, "range_cm-1": [1206, 1219], "kinetic_energy_percent": {"H": 43, "N": 38, "C": 19}}, {"branches": 2, "range_cm-1": [1229, 1237], "kinetic_energy_percent": {"N": 52, "H": 28, "C": 20}}, {"branches": 2, "range_cm-1": [1318, 1324], "kinetic_energy_percent": {"C": 66, "N": 26}}, {"branches": 2, "range_cm-1": [1337, 1341], "kinetic_energy_percent": {"C": 43, "H": 38, "N": 18}}, {"branches": 2, "range_cm-1": [1376, 1384], "kinetic_energy_percent": {"H": 44, "C": 37, "N": 20}}, {"branches": 2, "range_cm-1": [1450, 1455], "kinetic_energy_percent": {"C": 52, "H": 31, "N": 16}}, {"branches": 2, "range_cm-1": [1470, 1474], "kinetic_energy_percent": {"C": 60, "H": 30, "N": 10}}, {"branches": 2, "range_cm-1": [1523, 1527], "kinetic_energy_percent": {"C": 75, "H": 14, "N": 11}}, {"branches": 2, "range_cm-1": [1604, 1609], "kinetic_energy_percent": {"C": 84, "H": 12}}, {"branches": 2, "range_cm-1": [1622, 1624], "kinetic_energy_percent": {"C": 83, "H": 11}}, {"branches": 2, "range_cm-1": [3140, 3141], "kinetic_energy_percent": {"H": 92}}, {"branches": 4, "range_cm-1": [3177, 3184], "kinetic_energy_percent": {"H": 92}}, {"branches": 2, "range_cm-1": [3210, 3211], "kinetic_energy_percent": {"H": 91}}], "zero_point_energy_meV_per_atom": 182.0, "vibrational_free_energy_meV_per_atom": {"50 K": 182, "100 K": 181, "200 K": 175, "298 K": 166, "600 K": 117, "1000 K": 13}, "vibrational_entropy_J_per_K_mol_atoms": {"50 K": 1.1, "100 K": 3.2, "200 K": 7.3, "298 K": 10.7, "600 K": 20.1, "1000 K": 29.6}, "isochoric_heat_capacity_J_per_K_mol_atoms": {"50 K": 2.0, "100 K": 4.4, "200 K": 7.4, "298 K": 10.1, "600 K": 16.6, "1000 K": 20.5}, "isochoric_specific_heat_at_298_K_J_per_g_K": 0.774, "mean_on_site_force_constant_N_per_m": {"Cu": 94, "C": 803, "N": 588, "H": 230}, "rms_displacement_along_one_axis_at_298_K_Å": null, "rms_displacement_along_one_axis_at_0_K_Å": null, "rms_displacement_by_axis_at_298_K_Å": null}, "ground_state": {"method": "r²SCAN+rVV10", "program": "dft", "energy_above_hull_meV_per_atom": 272, "magnetic_order": "none"}, "notes_on_the_results": {"notes": ["The optical frequencies at Γ are without the shift of the longitudinal modes, which takes none above the highest.", "The zone's boundary is listed only where a wave doubles the cell. The softest mode there has 50% of its kinetic energy on Cu, 30% on N and 18% on C.", "A mode at Γ or on the zone's boundary is too soft, beside the calculation's noise, to be sure of its frequency or that it's real, so the displacements are unsettled and may be far off, and the sums at 50 to 200 K are less sure than the rest.", "The remaining notes are on the crystal's structure and ground state.", "Its volume ends 6% smaller than in the measured structure from which it began. The calculation leaves out thermal and zero-point expansion."]}, "run_times": {"this_property": ["r²SCAN+rVV10 single point, 433 runs: from 7 s (32 atoms, 96 k-points) to 84 s (64 atoms, 48 k-points) on 16 vCPUs, summing to 4.6 h.", "r²SCAN DFPT permittivity and Born charges with their ground state (32 atoms, 48 k-points, further k-points of its own for the field's response): 36 s on 16 vCPUs (Intel Xeon).", "phonopy, phonon spectrum and thermal properties from given force constants (32 atoms): 22 s on 4 vCPUs (AMD EPYC).", "phonopy, phonon density of states from given force constants (32 atoms): 10 s on 4 vCPUs (AMD EPYC).", "phonopy, phonon dispersion from given force constants (32 atoms): 2 s on 4 vCPUs (AMD EPYC).", "Together these used 74 vCPU-hours."]}}